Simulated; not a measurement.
{"formula": "FeTiSbO6", "space_group": "P4_2nm", "property": "relaxed structure and formation energy", "method": {"name": "r²SCAN+U (U = 2.5 eV on Fe and 1.4 eV on Ti)", "program": "dft", "known_error": "On oxides and halides with a U in our tests, it missed measured formation enthalpies by 0.03 eV per atom and volumes by 1% on average. Its competing phases and elements may have used any of our builds. Put on one zero, their energies agreed within 0.13 meV per atom in nine of ten, but about one magnetic run in fifty ended in another state."}, "notes": ["A learned potential took the relaxation's first steps, and DFT finished it. No distortion of lower symmetry was looked for, except any that an order of spins or orbitals brings, so the crystal may be unstable against one.", "The values with spin–orbit coupling rest on a further run, with no atom moved and the spins started along c. All the others leave it out.", "The hull is built from a list of measured and predicted phases of these elements, in the same method. Most of those were relaxed by a learned potential and then loosely by DFT, which in a few left the potential's cell as it was.", "The energies of the metals with a U, and of O₂, F₂ and Cl₂, each have a shift that is fitted to measured formation enthalpies.", "A label such as O1 counts that element's sites, in the structure's order.", "The formation energy is relative to Fe's fitted energy, Ti's fitted energy, rhombohedral Sb and O₂'s fitted energy.", "Our list of phases has no other structure of this formula, so none was compared.", "The relaxed crystal is itself among the listed phases, one from the Materials Project.", "Its gap is called direct or indirect in the zone of the magnetic cell, which is twice as large as the crystal's primitive cell and folds its bands.", "In our tests on oxides, the gap in r²SCAN with a U missed measured ones by 0.5 eV on average, and was about as often too wide as too narrow.", "r²SCAN+U can choose the wrong magnetic order, or give one to a crystal that really has none."], "values": {"formation_energy_eV_per_atom": -2.223, "energy_above_hull_meV_per_atom": 6, "band_gap_eV": 2.16, "gap_is_direct": true, "least_direct_gap_eV": 2.16, "density_g_per_cm3": 5.44, "volume_Å3_per_atom": 10.89, "magnetic_order": "antiferromagnetic", "kind_of_order_is_decided_in_this_method": true, "net_moment_μB_per_formula_unit": 0.0, "formation_energy_with_spin_orbit_eV_per_atom": -2.219, "band_gap_with_spin_orbit_eV": 2.16, "dimensions_of_bonding": 3, "is_polar": true, "nearest_neighbours_Å": {"Ti–O": 1.94, "Sb–O": 1.98, "Fe–O": 2.02}, "neighbours": {"Fe": "6 O (4 at 2.02 and 2 at 2.03 Å) [FeO₆ octahedron, angles 79 to 101°]", "Ti": "6 O (2 at 1.94, 2 at 1.98 and 2 at 1.99 Å) [TiO₆ octahedron, angles 78 to 99°]", "Sb": "6 O (4 at 1.98 and 2 at 1.99 Å) [SbO₆ octahedron, angles 79 to 100°]", "O1": "1 Sb at 1.98 Å, 1 Ti at 1.99 Å and 1 Fe at 2.02 Å", "O2": "1 Ti at 1.94 Å, 1 Sb at 1.99 Å and 1 Fe at 2.02 Å", "O3": "1 Ti at 1.98 Å, 1 Sb at 1.98 Å and 1 Fe at 2.03 Å"}, "shortest_distances_of_other_pairs_Å": {"Fe–Ti": 3.02, "Fe–Sb": 3.05, "Ti–Sb": 3.07}, "lowest_mixture_of_other_formulas": [{"formula": "FeSbO4", "space_group": "I4_1md", "share_of_atoms": 0.667, "formation_energy_eV_per_atom": -1.694, "structure_is_from": "the Materials Project"}, {"formula": "TiO2", "space_group": "I4_1/amd", "share_of_atoms": 0.333, "formation_energy_eV_per_atom": -3.301, "structure_is_from": "the Materials Project"}], "energy_above_that_mixture_meV_per_atom": 6}, "structure": {"cell": {"a": 4.633, "c": 9.134}, "sites": [["Fe", "2a", 0, 0, 0], ["Ti", "2a", 0, 0, 0.3304], ["Sb", "2a", 0, 0, 0.6666], ["O", "4c", 0.1919, 0.1919, 0.4989], ["O", "4c", 0.1963, 0.1963, 0.171], ["O", "4c", 0.1983, 0.1983, 0.8299]], "relaxed_in": "r²SCAN+U (U = 2.5 eV on Fe and 1.4 eV on Ti)", "before_relaxation": {"source": "a calculated one from the Materials Project", "space_group": "P4_2nm", "cell": {"a": 4.718, "c": 9.047}, "sites": [["Fe", "2a", 0, 0, 0], ["Ti", "2a", 0, 0, 0.3303], ["Sb", "2a", 0, 0, 0.6658], ["O", "4c", 0.1902, 0.1902, 0.4974], ["O", "4c", 0.1928, 0.1928, 0.1699], ["O", "4c", 0.1936, 0.1936, 0.8351]]}}, "notes_on_the_results": {"notes": ["Through its 6 O, Fe shares edges with 1 Ti and 1 Sb, and corners with 4 Ti and 4 Sb. Through its 6 O, Ti shares edges with 1 Fe and 1 Sb, and corners with 4 Fe and 4 Sb. Through its 6 O, Sb shares edges with 1 Fe and 1 Ti, and corners with 4 Fe and 4 Ti.", "The TiO₂ in the mixture lies 8 meV per atom below its usual form, which is in space group P4_2/mnm (COD 9001681).", "Occupations of the d shells' natural orbitals, out of 1 for each spin, with U = 2.5 eV on Fe and 1.4 eV on Ti: Fe, majority 1.00 × 3, 0.99 × 2 and minority 0.26, 0.24, 0.10, 0.09, 0.05; Ti, 0.30, 0.29, 0.17 × 2, 0.12 in both spins."]}, "run_times": {"relaxation_and_ground_state": ["The learned potential PET-OMat, first guess at the structure, which DFT may not use (18 atoms): 11 s on 4 vCPUs (Intel Xeon).", "r²SCAN+U single point, 13 runs: from 10 s (18 atoms, 36 k-points, light settings) to 43 s (18 atoms, 192 k-points, spin-polarised) on 4 vCPUs (AMD EPYC), summing to 5.4 min.", "r²SCAN+U single point, 3 runs (spin-polarised): from 16 s (36 atoms, 32 k-points, light settings) to 51 s (36 atoms, 96 k-points) on 16 vCPUs (AMD EPYC), summing to 86 s.", "r²SCAN+U relaxation, 2 runs (18 atoms, spin-polarised, 6 steps): 18 s (100 k-points) and 19 s (75 k-points) on 16 vCPUs (AMD EPYC).", "r²SCAN+U search for the lowest filling of the orbitals (18 atoms, 18 k-points, spin-polarised, light settings): 30 s on 4 vCPUs (AMD EPYC).", "r²SCAN+U single point with band energies, 3 runs (36 atoms, spin-polarised): from 28 s (24 k-points, bands at 11 k-points) to 1.9 min (96 k-points, bands at 70 k-points) on 16 vCPUs (AMD EPYC), summing to 3.5 min.", "r²SCAN+U+SOC single point with band energies (36 atoms, 24 k-points, bands at 11 k-points): 5.2 min on 16 vCPUs (AMD EPYC).", "Together these used 3.3 vCPU-hours."]}}